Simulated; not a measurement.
{"formula": "Tm3PbC", "space_group": "Pm-3m", "property": "Raman spectrum", "method": {"name": "harmonic modes at Γ, from force constants by perturbation theory in r²SCAN", "program": "Our DFT code, with our own scripts for the modes and their symmetries", "known_error": "In our tests on 8 metals, half of 23 measured Raman lines were met within 2.1%, but three were 13 to 15% off."}, "notes": ["The k-points can move a metal's low modes far: in our tests a denser mesh raised one by half in one metal, and made a large imaginary one real in another.", "The vibrations are calculated without spin–orbit coupling, which can shift them with such heavy atoms.", "Our tests of these vibrations against measurement had no crystal with a partly filled 4f shell in the core.", "The remaining notes are on the crystal's structure and ground state.", "Tm is calculated as trivalent, with its 4f electrons held in the core, so their moment and levels are left out. Its PAW file is pslibrary's, regenerated with an added f projector that was set by agreement with VASP.", "The ground state's values with spin–orbit coupling are our DFT code's without it, plus the changes that VASP finds in r²SCAN, since our DFT code can't add it with our PAW files that hold 4f electrons in the core."], "values": {"lines_allowed_by_symmetry": 0, "strongest_line_cm-1": null, "strongest_line_percent_of_area": null, "strongest_line_efficiency_1e-9_per_cm_per_sr": 0, "total_efficiency_1e-9_per_cm_per_sr": 0, "lines": [], "optical_modes_by_where_symmetry_allows_them": {"infrared": "3T1u", "neither Raman nor infrared": "T2u"}}, "structure": {"cell": {"a": 4.803}, "sites": [["Tm", "3c", 0, 0.5, 0.5], ["Pb", "1a", 0, 0, 0], ["C", "1b", 0.5, 0.5, 0.5]], "relaxed_in": "r²SCAN", "starting_structure": "a calculated one from the Materials Project"}, "ground_state": {"method": "r²SCAN", "program": "our DFT code", "energy_above_hull_meV_per_atom": 0, "magnetic_order_without_4f_moments": "none"}, "notes_on_the_results": {"notes": ["There is no first-order Raman line. Weaker scattering by pairs of phonons isn't calculated.", "A separate calculation of its harmonic spectrum, by frozen waves, found no imaginary mode at its own wavevectors."]}, "run_times": {"this_property": ["Our DFT code, r²SCAN DFPT Γ-point phonons with their ground state (5 atoms, 864 k-points): 81 s on 16 vCPUs (Intel Xeon)."]}}